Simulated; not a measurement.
{"formula": "AgAu3", "space_group": "I4/mmm", "property": "orbital make-up of the electronic states", "method": {"name": "r²SCAN, with Löwdin's projections of the states", "program": "our DFT code", "known_error": "In our tests on 61 crystals, our DFT code and VASP agreed within 0.05 eV on a centre and 1 point on a share nine times in ten, but another choice of orbitals often changes a share by 10 to 60% of itself, and typically moves a centre by 0.1 eV, or by 0.3 for an early metal's d and 0.7 for a metal's p."}, "notes": ["Our DFT code projects the states on free atoms' orbitals, made orthogonal by Löwdin's method, and our own script averages over energy, so counts and shares are approximate.", "A shell's centre is the mean energy of the middle 80% of its filled states, over all its element's atoms, and its marks are the means around their 10% and 90% points. Its count includes its share of the bonds, so a formally empty shell has one too.", "Energies are from the Fermi level, and states are counted down to −12 eV. A shell may have gaps between its marks, so its centre is a mean and needn't be a level. Weight in a distant band can pull a mark far out, and the centre too.", "Densities of states are of both spins, and are converged to about 5%, except beside narrow peaks and in dips. Those at the Fermi level are averaged over about 0.1 eV, so beside a steep edge they take in its tail.", "These states are calculated without spin–orbit coupling, which would split Au 5d."], "caution": "Some of these results are doubtful; see the notes after them.", "structure": {"cell": {"a": 4.102, "c": 8.299}, "sites": [["Ag", "2a", 0, 0, 0], ["Au", "2b", 0, 0, 0.5], ["Au", "4d", 0, 0.5, 0.25]], "relaxed_in": "r²SCAN", "starting_structure": "a calculated one from the Alexandria database"}, "values": {"filled_shells": {"Ag 4d": {"electrons_per_atom": 9.9, "centre_eV": -4.58, "lower_mark_eV": -6.3, "upper_mark_eV": -2.8}, "Au 5d": {"electrons_per_atom": 9.8, "centre_eV": -4.29, "lower_mark_eV": -6.3, "upper_mark_eV": -2.4}}, "states_at_the_fermi_level_per_eV_per_atom": 0.26, "mean_states_per_eV_per_atom_in_ranges_from_the_fermi_level": {"−1.5 to 0 eV": 0.25, "−0.3 to 0 eV": 0.26, "0 to 0.3 eV": 0.27, "0 to 1.5 eV": 0.26}, "shares_at_the_fermi_level_percent": {"Au 5d": 23, "Ag 4d": 4, "the rest": 72}, "states_at_the_fermi_level_per_eV_per_atom_of_its_element": {"Ag 4d": 0.045, "Au 5d": 0.08}}, "ground_state": {"method": "r²SCAN", "program": "our DFT code", "energy_above_hull_meV_per_atom": 0, "magnetic_order": "none"}, "notes_on_the_results": {"notes": ["Within 1.5 eV of the Fermi level the density of states, per eV and atom and averaged over about 0.1 eV, is highest (0.27) at +0.25 eV. Within 1.5 eV of the Fermi level it is lowest (0.24) at −0.35 eV.", "The rest of the states lies in shells that aren't named, such as most elements' outer s, or in no orbital, as between the atoms. At the Fermi level it is so large that the named shells are a poor description. Most metals' empty p shells aren't projected on, so their neighbours' counts and shares take in part of that weight."]}, "run_times": {"this_property": ["Our DFT code, r²SCAN single point with density of states (4 atoms, 10×10×10 k-mesh, 18×18×18 k-mesh for the density of states): 23 s on 4 vCPUs (AMD EPYC)."]}}